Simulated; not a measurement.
{"formula": "CdSb", "space_group": "Pbca", "property": "the band gap in LAK, TASK, mTASK or HLE17, semilocal stand-ins for a hybrid", "method": {"name": "a meta-GGA made for gaps, starting from the crystal as relaxed in r²SCAN+rVV10", "program": "VASP 6.6.1", "settings": {"functional": "mTASK"}, "run_in": "mTASK", "in_general": "Each meta-GGA is self-consistent on the ground state's structure and magnetic order, without spin–orbit coupling. In our tests against measured gaps, mean errors for s–p semiconductors and wide-gap insulators were: TASK +0.1 and −0.5 eV, mTASK +0.4 and +0.5, LAK −0.2 and −2.4, HLE17 −0.3 and −1.7, and r²SCAN −0.6 and −2.5. All were low for oxides with empty d shells, and TASK averaged −0.7 in oxides and fluorides. VASP gives the levels, and our own scripts find the band edges. Any check in GPAW calls Libxc through a wrapper of our own for LAK and HLE17, and makes some of its PAW files afresh."}, "values": {"band_gap_in_mTASK_in_eV": 0.71, "excess_of_the_least_direct_gap_over_the_band_gap_in_mTASK_in_eV": 0.19}, "structure": {"cell": {"a": 6.495, "b": 8.283, "c": 8.573}, "sites": [["Cd", "8c", 0.0457, 0.1207, 0.1334], ["Sb", "8c", 0.1398, 0.574, 0.8966]], "relaxed_in": "r²SCAN+rVV10", "starting_structure": "a measured one from the Crystallography Open Database"}, "notes_on_the_results": {"notes": ["Band gap in mTASK, by VASP, on the structure that r²SCAN+rVV10 gave: 0.71 eV, indirect, from a point near k = (0.43, 0, 0) to a point near k = (0, 0, 0.33). The least direct gap is 0.90 eV, at a point near k = (0.47, 0, 0). Here k is in the reciprocal axes of the conventional cell.", "Band gap in r²SCAN+rVV10 itself, by our DFT code in the ground state: 0.33 eV, indirect, from a point near k = (0.43, 0, 0) to a point near k = (0.28, 0.23, 0.13)."]}, "run_times": {"this_calculation": ["VASP, mTASK ground state and band-edge search (16 atoms, 54 k-points): 20 min on 16 vCPUs (Intel Xeon)."]}}